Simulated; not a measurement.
{"formula": "SrSn(PO4)2", "space_group": "C2/c", "property": "surface energy and band edges", "of": {"face": "(2 0 -1)", "termination": "half a plane of Sr, with O at 0.15 Å beneath it as cut"}, "method": {"name": "r²SCAN on a slab, with HSE06 for the band edges that are marked so", "program": "dft", "known_error": "In our tests on ten faces, ionisation energies were on average 0.4 eV off in HSE06 and 0.8 in r²SCAN, and up to 1.1 and 1.7 too low (MgO), and seven faces' affinities 0.3 and 0.4 eV off on average, and up to 0.9 and 1.2; the surface energy is untested."}, "notes": ["The band edges are the crystal's own, and leave out the face's states in the gap.", "The cut leaves half of one plane on each side, and a face that ends in a whole plane can have very different values.", "The cut breaks 8.7 Sr–O (2.61 to 2.74 Å) and 4.4 Sn–O (2.00 Å) bonds per nm², for the two new faces together.", "The slab is bare and stoichiometric. A learned potential (PET-OMat) chose its cut and starting positions, from which r²SCAN relaxed it, with its middle held. A reconstruction may have been missed.", "The values leave out spin–orbit coupling.", "The remaining notes are on the crystal's structure and ground state.", "The gap in r²SCAN is typically 20 to 30% too narrow, by our tests."], "caution": "Some of these results are doubtful; see the notes after them.", "values": {"surface_energy_J_per_m2": 0.92, "ionisation_energy_eV": 7.29, "electron_affinity_eV": 2.61, "ionisation_energy_hse06_eV": 8.14, "electron_affinity_hse06_eV": 2.31, "gap_at_face_eV": 3.3, "filled_surface_states_above_valence_top_eV": 0.4, "empty_surface_states_below_conduction_bottom_eV": 0.98, "tensile_surface_stress_averaged_over_directions_N_per_m": 0.9, "outer_atoms_move_out_from_slab_middle_A": {"Sr": -0.75}}, "structure": {"cell": {"a": 16.746, "b": 5.24, "c": 8.133, "beta": 115.98}, "sites": [["Sr", "4e", 0, 0.6796, 0.25], ["Sn", "4c", 0.25, 0.25, 0], ["P", "8f", 0.1416, 0.2383, 0.258], ["O", "8f", 0.0513, 0.2801, 0.1012], ["O", "8f", 0.1416, 0.0197, 0.8544], ["O", "8f", 0.1584, 0.459, 0.3983], ["O", "8f", 0.2209, 0.2297, 0.2127]], "relaxed_in": "r²SCAN", "starting_structure": "a measured one from the Crystallography Open Database", "slab": {"atoms": 144, "thickness_A": 21.0, "surface_cell": {"a": 5.24, "b": 17.5, "gamma": 90.0}}}, "ground_state": {"method": "r²SCAN", "program": "dft", "energy_above_hull_meV_per_atom": 0, "magnetic_order": "none"}, "notes_on_the_results": {"notes": ["Relaxing moves O atoms by up to 1.2 Å, so the values are of a face that has rearranged, and may no longer end as it was cut.", "Another cut of this face gives 0.87 J/m², as the mean of its two sides."]}, "run_times": {"this_property": ["The learned potential PET-OMat, first guess at the structure, which DFT may not use (24 atoms): 12 s on 4 vCPUs (AMD EPYC).", "The learned potential PET-OMat, screening and relaxations of candidate slabs, 4 runs: from 6.0 min (at most 128 atoms, 1 face) to 25 min (at most 128 atoms, 14 faces) on 16 vCPUs, summing to 44 min.", "r²SCAN relaxation in a fixed cell, 8 runs (4 k-points, cell with vacuum): from 57 s (96 atoms, 5 steps) to 2.8 min (144 atoms, 6 steps) on 16 vCPUs (AMD EPYC), summing to 15 min.", "r²SCAN single point, 16 runs: from 12 s (48 atoms, 24 k-points) to 2.2 min (144 atoms, 8 k-points, cell with vacuum) on 16 vCPUs (AMD EPYC), summing to 14 min.", "r²SCAN single point (24 atoms, 54 k-points): 30 s on 4 vCPUs (AMD EPYC).", "r²SCAN single point with band energies, 4 runs (144 atoms, cell with vacuum): from 2.5 min (6 k-points, bands at 14 k-points) to 5.2 min (8 k-points, bands at 18 k-points) on 16 vCPUs (AMD EPYC), summing to 14 min.", "r²SCAN single point with band energies, 2 runs (24 atoms, bands at 1 k-point): 10 s (16 k-points) and 13 s (36 k-points) on 4 vCPUs (AMD EPYC).", "HSE06 single point (24 atoms, 16 k-points): 12 s on 16 vCPUs (AMD EPYC).", "HSE06 single point, 4 runs (96 atoms, cell with vacuum): from 21 min (3 k-points) to 2.4 h (4 k-points) on 32 vCPUs (AMD EPYC), summing to 5.4 h.", "Together these used 197 vCPU-hours.", "These runs were for 4 cuts of its faces together."]}}